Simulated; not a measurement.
{"formula": "PdCrO2", "space_group": "R-3m", "property": "the elastic constants, and the bulk, shear and Young's moduli, in a hybrid", "method": {"name": "small strains in a hybrid, starting from the crystal as relaxed in B3LYP", "program": "dft", "run_in": "B3LYP", "by_quantity": ["bulk modulus: B3LYP, Hill's mean"], "in_general": "The crystal is strained slightly along each independent direction, in the hybrid that relaxed it and its own magnetic order. Each cell's atoms are relaxed on a coarse k-mesh, and r²SCAN's change of stress on a fine one corrects for that, except in a magnetic or correlated insulator, or where a strain nearly closes r²SCAN's gap. The moduli are Hill's means at 0 K. The DFT code relaxes the crystal and each strained cell's atoms, and gives the stresses. Our own scripts combine them and fit the constants.", "caveats": ["Those differ slightly, which adds to the error of any difference between the runs, and can by itself fail a check."]}, "caution": "Some of these results are doubtful; see the notes after them.", "values": {"bulk_modulus_in_GPa": 178, "shear_modulus_in_GPa": 79, "Young's_modulus_in_GPa": 206}, "structure": {"cell": {"a": 2.976, "c": 18.143}, "sites": [["Pd", "3a", 0, 0, 0], ["Cr", "3b", 0, 0, 0.5], ["O", "6c", 0, 0, 0.1113]], "relaxed_in": "B3LYP", "starting_structure": "a calculated one from the Materials Project"}, "notes_on_the_results": {"notes": ["The DFT code strained the relaxed crystal in B3LYP. Its largest moment is 2.43 μB. Its stresses are corrected for a coarse k-mesh by runs of r²SCAN. r²SCAN has next to no gap there, so a second coarse mesh checks that correction. With unscreened exchange a metal's shear constants may be further off.", "Elastic constants in GPa (atoms relaxed under strains of about 2%, x along a and y in the plane of a and b, averaged over magnetic domains): C₁₁ = 256, C₁₂ = 95.1, C₁₃ = 116, C₃₃ = 521, C₄₄ = 54.5, C₁₄ = −5.5.", "A polycrystal, by Hill's mean: bulk modulus 178 GPa, shear modulus 78.6 GPa, Young's modulus 206 GPa, Poisson's ratio 0.31.", "With 36 k-points on the coarse mesh in place of 24, the bulk and shear moduli are 177 and 75.2 GPa, and single strains' stiffnesses move by up to 19%.", "Held at B3LYP's lattice and not its own, and with its atoms relaxed, r²SCAN gives a bulk modulus of 164 GPa and a shear modulus of 69.5 GPa."], "on_the_method": {"caveats": ["The DFT code strained the relaxed crystal in B3LYP. Its largest moment is 2.43 μB. Its stresses are corrected for a coarse k-mesh by runs of r²SCAN.", "r²SCAN has next to no gap there, so a second coarse mesh checks that correction. With unscreened exchange a metal's shear constants may be further off.", "With 36 k-points on the coarse mesh in place of 24, the bulk and shear moduli are 177 and 75.2 GPa, and single strains' stiffnesses move by up to 19%."]}}, "run_times": {"this_calculation": ["r²SCAN relaxation in a fixed cell for the elastic constants, 9 runs (16 atoms, 810 k-points, spin-polarised): from 2.4 min (4 steps) to 7.2 min (5 steps) on 16 vCPUs (AMD EPYC), summing to 37 min.", "B3LYP relaxation in a fixed cell for the elastic constants, 9 runs (16 atoms, 24 k-points, spin-polarised): from 2.0 min (3 steps) to 4.4 min (5 steps) on 16 vCPUs (AMD EPYC), summing to 29 min.", "r²SCAN single point for the elastic constants, 17 runs (16 atoms, spin-polarised): from 5 s (24 k-points) to 14 s (36 k-points) on 4 vCPUs (AMD EPYC), summing to 2.5 min.", "r²SCAN single point for the elastic constants, 9 runs (16 atoms, 810 k-points, spin-polarised): 47 s to 2.7 min each on 16 vCPUs, summing to 12 min.", "B3LYP single point for the elastic constants, 8 runs (16 atoms, 36 k-points, spin-polarised): 1.7 to 6.4 min each on 16 vCPUs, summing to 36 min.", "Together these used 31 vCPU-hours."]}}